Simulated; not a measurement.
{"formula": "Cu7Ag2Au2", "space_group": "P-1", "property": "plasma frequency and Fermi velocity", "method": {"name": "r²SCAN", "program": "The DFT code and BoltzTraP2 26.3.1", "known_error": "In our tests on 28 metals, its plasma frequencies missed the measured ones by 13% in the median and were mostly too high, most of all in the magnets Fe and FeSn, at 1.7 and 2.6 times the measured."}, "notes": ["BoltzTraP2 interpolated the bands from 15842 irreducible k-points. The sums over the Fermi surface are at 300 K, without spin–orbit coupling. The plasma frequency is Drude's, unscreened. All electrons are taken to have one mean free path λ, which isn't calculated. Correlations that make electrons heavier are left out."], "values": {"plasma_frequency_eV": 6.71, "rms_fermi_velocity_1e5_m_per_s": 9.21, "resistivity_times_mean_free_path_1e-16_ohm_m2": 10.4, "lowest_plasma_frequency_eV": 6.26, "highest_plasma_frequency_eV": 7.14, "resistivity_times_mean_free_path_along_best_axis_1e-16_ohm_m2": 9.39, "resistivity_times_mean_free_path_along_worst_axis_1e-16_ohm_m2": 11.7}, "structure": {"cell": {"a": 4.5, "b": 4.547, "c": 7.792, "alpha": 90.45, "beta": 94.51, "gamma": 102.98}, "sites": [["Cu", "1a", 0, 0, 0], ["Cu", "2i", 0.1172, 0.7761, 0.5207], ["Cu", "2i", 0.4172, 0.3064, 0.6099], ["Cu", "2i", 0.478, 0.7441, 0.0592], ["Ag", "2i", 0.0443, 0.4818, 0.8126], ["Au", "2i", 0.3606, 0.1441, 0.2748]], "relaxed_in": "r²SCAN", "starting_structure": "a calculated one from the Alexandria database"}, "ground_state": {"method": "r²SCAN", "program": "dft", "energy_above_hull_meV_per_atom": 116, "magnetic_order": "none"}, "notes_on_the_results": {"notes": ["The plasma frequency is 7.14 eV at 3° from b, 6.71 at 9° from the normal to the bc plane and 6.26 at 9° from c, with a root mean square of 6.71. On their own k-mesh, these sums have 0.29 states per eV and atom at the Fermi level.", "The resistivity times λ is 9.39 × 10⁻¹⁶ Ω m² at 5° from b, 10.5 at 15° from the normal to the bc plane and 11.7 at 14° from c, with a harmonic mean of 10.4."]}, "run_times": {"this_property": ["r²SCAN single point with band energies, 39 runs (11 atoms, 320 k-points): from 20 s to 61 s (both of those: bands at 720 k-points) on 16 vCPUs, summing to 23 min.", "BoltzTraP2, band interpolation and Boltzmann transport, 3 runs (11 atoms, 8 bands): from 19 s (244 irreducible k-points) to 29 s (1,905 irreducible k-points) on 4 vCPUs (Intel Xeon), summing to 68 s.", "BoltzTraP2, band interpolation and Boltzmann transport, 2 runs (11 atoms, 8 bands): 72 s (5,383 irreducible k-points) and 6.6 min (15,842 irreducible k-points) on 32 vCPUs.", "Together these used 10 vCPU-hours."]}}